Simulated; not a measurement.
{"formula": "CsZnPO4", "space_group": "Pna2_1", "property": "electric field gradients and quadrupole couplings", "method": {"name": "r²SCAN", "program": "dft", "known_error": "In our tests on 74 crystals, 83 quadrupole couplings of various elements lay typically 10% from the measured ones, and within 25% four times in five, though small ones can be far off."}, "notes": ["The gradients are for atoms at rest. Vzz is the tensor's principal value of largest size. A coupling is the size of eQVzz/h, for the isotope's tabulated quadrupole moment Q (Stone, IAEA, INDC(NDS)-0833, 2021). A site's number counts its element's sites in the structure's order.", "The remaining notes are on the crystal's structure and ground state.", "The gap in r²SCAN is typically 20 to 30% too narrow, by our tests."], "caution": "Some of these results are doubtful; see the notes after them.", "structure": {"cell": {"a": 9.387, "b": 9.269, "c": 5.406}, "sites": [["Cs", "4a", 0.0033, 0.2061, 0], ["Zn", "4a", 0.174, 0.5852, 0.0056], ["P", "4a", 0.1923, 0.4134, 0.5068], ["O", "4a", 0.0306, 0.3928, 0.5098], ["O", "4a", 0.2361, 0.7757, 0.105], ["O", "4a", 0.2362, 0.5411, 0.6743], ["O", "4a", 0.2449, 0.4447, 0.2411]], "relaxed_in": "r²SCAN", "starting_structure": "a calculated one from the Materials Project"}, "values": {"sites": {"Cs": {"Vzz_1e21_V_per_m2": 8.33, "asymmetry": 0.88, "isotope": "133Cs", "quadrupole_coupling_size_MHz": 0.691, "highest_NQR_line_MHz": 0.136}, "Zn": {"Vzz_1e21_V_per_m2": 1.82, "asymmetry": 0.52, "Vzz_axis": "at 24° to its shortest bond (to O)", "isotope": "67Zn", "quadrupole_coupling_size_MHz": 5.38, "highest_NQR_line_MHz": 1.54}, "P": {"Vzz_1e21_V_per_m2": 0.27, "asymmetry": 0.88}, "O1": {"Vzz_1e21_V_per_m2": 10.8, "asymmetry": 0.03, "isotope": "17O", "quadrupole_coupling_size_MHz": 6.71, "highest_NQR_line_MHz": 2.01}, "O2": {"Vzz_1e21_V_per_m2": 10.2, "asymmetry": 0.22, "isotope": "17O", "quadrupole_coupling_size_MHz": 6.29, "highest_NQR_line_MHz": 1.87}, "O3": {"Vzz_1e21_V_per_m2": 9.51, "asymmetry": 0.33, "isotope": "17O", "quadrupole_coupling_size_MHz": 5.89, "highest_NQR_line_MHz": 1.73}, "O4": {"Vzz_1e21_V_per_m2": 9.5, "asymmetry": 0.32, "isotope": "17O", "quadrupole_coupling_size_MHz": 5.88, "highest_NQR_line_MHz": 1.73}}}, "ground_state": {"method": "r²SCAN", "program": "dft", "energy_above_hull_meV_per_atom": 0, "magnetic_order": "none"}, "notes_on_the_results": {"notes": ["Where the asymmetry is near 1, Vzz's sign and axis say little."]}, "run_times": {"this_property": ["r²SCAN single point with electric field gradients (28 atoms, 90 k-points): 16 s on 16 vCPUs (AMD EPYC)."]}}